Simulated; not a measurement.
{"formula": "Ta2Nb2Pd", "space_group": "I4/mmm", "property": "Bader charges", "method": {"name": "r²SCAN, with Bader's analysis of the density", "program": "our DFT code", "known_error": "In our tests on over 100 crystals, our DFT code's and VASP's mean charges of an element differed by 0.01 e in the median, and by about 0.3 e at most, in perchlorates, where our DFT code's match a calculation with all the electrons."}, "notes": ["A Bader charge is not an oxidation state: in a salt it's usually smaller, and in an alloy it also counts how the atoms share the space.", "Our own script averages the atoms' charges, and gives any maximum of the density on a bond between two like atoms of a non-metal or metalloid to those atoms.", "Electrons between the atoms, as in an electride, count as an atom's unless the density has a maximum there.", "The values leave out spin–orbit coupling."], "values": {"mean_charges_e": {"Ta": 0.49, "Nb": 0.14, "Pd": -1.26}, "mean_basin_volumes_Å3": {"Ta": 17.1, "Nb": 16.7, "Pd": 19.4}}, "structure": {"cell": {"a": 3.294, "c": 16.008}, "sites": [["Ta", "4e", 0, 0, 0.401], ["Nb", "4e", 0, 0, 0.1999], ["Pd", "2a", 0, 0, 0]], "relaxed_in": "r²SCAN", "starting_structure": "a calculated one from the Alexandria database"}, "ground_state": {"method": "r²SCAN", "program": "our DFT code", "energy_above_hull_meV_per_atom": 70, "magnetic_order": "none"}, "run_times": {"this_property": ["Our DFT code, r²SCAN single point with Bader charges (5 atoms, 1,125 k-points): 25 s on 4 vCPUs (Intel Xeon)."]}}